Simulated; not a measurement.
{"formula": "LiYPb2", "space_group": "P4/mmm", "property": "relaxed structure and formation energy", "method": {"name": "r²SCAN", "program": "our DFT code", "known_error": "On alloys and other crystals with few anions or none in our tests, it missed measured formation enthalpies by 0.05 eV per atom and volumes by 1.5% on average. Its competing phases and elements may have used any of our builds. Put on one zero, their energies agreed within 0.13 meV per atom in nine of ten, but about one magnetic run in fifty ended in another state."}, "notes": ["A learned potential took the relaxation's first steps, and DFT finished it. No distortion of lower symmetry was looked for, except any that an order of spins or orbitals brings, so the crystal may be unstable against one.", "The values with spin–orbit coupling rest on a further run, with no atom moved. All the others leave it out. In our tests on six compounds, our DFT code and VASP differed by 0.01 eV per atom on average in the coupling's effect on the formation energy.", "The hull is built from a list of measured and predicted phases of these elements, in the same method. Most of those were relaxed by a learned potential and then loosely by DFT, which in a few left the potential's cell as it was.", "In our tests the cohesive energies of 22 transition metals missed by 0.4 eV per atom on average, and a compound carries its elements' errors in proportion.", "Without spin–orbit coupling, which lowers free atoms of Tl, Pb, Bi and Po, the cohesive energy is too high.", "The states at the Fermi level are averaged over about 0.1 eV.", "The formation energy is relative to bcc Li, hcp Y (ferromagnetic in r²SCAN, unlike the real metal; the moments lower that metal by about 40 meV per Y atom) and fcc Pb.", "Our list of phases has no other structure of this formula, so none was compared."], "structure": {"cell": {"a": 4.809, "c": 4.408}, "sites": [["Li", "1a", 0, 0, 0], ["Y", "1c", 0.5, 0.5, 0], ["Pb", "2e", 0, 0.5, 0.5]], "relaxed_in": "r²SCAN", "before_relaxation": {"source": "a calculated one from the Alexandria database", "space_group": "P4/mmm", "cell": {"a": 4.812, "c": 4.441}, "sites": [["Li", "1a", 0, 0, 0], ["Y", "1c", 0.5, 0.5, 0], ["Pb", "2e", 0, 0.5, 0.5]]}}, "values": {"formation_energy_eV_per_atom": -0.518, "energy_above_hull_meV_per_atom": 9, "cohesive_energy_eV_per_atom": 3.35, "band_gap_eV": 0.0, "states_at_fermi_level_per_eV_per_atom": 0.39, "unenhanced_sommerfeld_coefficient_mJ_per_K2_per_mol_of_atoms": 0.92, "density_g_per_cm3": 8.31, "volume_Å3_per_atom": 25.49, "magnetic_order": "none", "formation_energy_with_spin_orbit_eV_per_atom": -0.544, "band_gap_with_spin_orbit_eV": 0.0, "states_at_fermi_level_with_spin_orbit_per_eV_per_atom": 0.3, "dimensions_of_bonding": 3, "is_polar": false, "nearest_neighbours_Å": {"Li–Pb": 3.26, "Y–Pb": 3.26}, "neighbours": {"Li": "8 Pb at 3.26 Å and 4 Y at 3.40 Å", "Y": "8 Pb at 3.26 Å and 4 Li at 3.40 Å", "Pb": "4 Li at 3.26 Å, 4 Y at 3.26 Å and 4 Pb at 3.40 Å [cuboctahedron]"}, "lowest_mixture_of_other_formulas": [{"formula": "YPb2", "space_group": "Cmcm", "share_of_atoms": 0.375, "formation_energy_eV_per_atom": -0.511, "structure_is_from": "the Materials Project"}, {"formula": "LiYPb", "space_group": "Pnma", "share_of_atoms": 0.375, "formation_energy_eV_per_atom": -0.681, "structure_is_from": "Alexandria"}, {"formula": "LiPb", "space_group": "Pm-3m", "share_of_atoms": 0.25, "formation_energy_eV_per_atom": -0.319, "structure_is_from": "the Materials Project"}], "energy_above_that_mixture_meV_per_atom": 9}, "notes_on_the_results": {"notes": ["The relaxed crystal is itself among the listed phases, one from Alexandria.", "No lower state came from starting with parallel or opposed spins."]}, "run_times": {"relaxation_and_ground_state": ["The learned potential PET-MAD, first guess at the structure, which DFT may not use (4 atoms): 13 s on 4 vCPUs (AMD EPYC).", "Our DFT code, r²SCAN single point, 10 runs: from 8 s (4 atoms, 320 k-points, light settings) to 19 s (8 atoms, 160 k-points, spin-polarised, light settings) on 4 vCPUs (Intel Xeon), summing to 1.9 min.", "Our DFT code, r²SCAN relaxation (4 atoms, 360 k-points, 4 steps): 14 s on 4 vCPUs (Intel Xeon).", "Our DFT code, r²SCAN relaxation (4 atoms, 1,960 k-points, 4 steps): 15 s on 16 vCPUs (Intel Xeon).", "Our DFT code, r²SCAN single point with band energies (4 atoms, 432 k-points, bands at 210 k-points): 16 s on 4 vCPUs (Intel Xeon).", "Our DFT code, r²SCAN single point with density of states (4 atoms, 1,372 k-points): 19 s on 4 vCPUs (Intel Xeon).", "Our DFT code, r²SCAN+SOC single point with density of states (4 atoms, 1,372 k-points): 20 s on 16 vCPUs (Intel Xeon).", "Together these used 21 vCPU-minutes."]}}